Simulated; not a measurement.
{"subject": "A step of wet etching: the Si–Si bond of SiH(SiH₃)₂–SiH₃, attacked in water by HF with HCl, with 3 further water molecules", "context": "The cluster is a free molecule that stands for one site of silicon, with no lattice to hold it. The etchant is met in HF–HCl cleans. Clusters and etchants are crossed systematically, so this needn't be a workable etch, and one step's rate isn't a film's etch rate.", "cluster_smiles": "[SiH3][SiH:1]([SiH3])[SiH3:2]", "etchant_smiles": "[FH:3].Cl", "numbered_atoms": "1 is the centre, 2 leaves it, and 3 or an atom like it attacks. Protons on N, O, S and halogens are free to move, so the names are of the starting forms.", "total_charge": 0, "method": {"search": "A learned potential (OrbMol-v2), with a correction for the solvent that we fitted to DFT, searched at random for the complexes, intermediates and saddles, with protons passing directly or by way of the other molecules. It kept only paths on which the named etchant breaks the named bond, though a water may bind the centre too, and which leave the cluster's other bonds whole. So an attack by another of the molecules, on another bond or on a capping group may be faster. Most of that search ran on a quicker network that we taught to copy the potential, which then refined the lowest. All structures are closed shells, so no path by way of radicals, or of the solid's own electrons and holes, was searched.", "structures_and_vibrations": "B3LYP-D4 in PySCF, in a C-PCM continuum of water with SMD's radii (but at least 2 Å for metals), then converged the lowest candidates, followed each saddle downhill to both its ends by relaxations in short steps, and gave the vibrations, by differences of its forces. Its basis is def2-SVP on H to F, and def2-TZVP on heavier atoms without the main groups' f functions, with diffuse functions on N, chalcogens and halogens. Every structure, vibration and energy here is from DFT or beyond. ", "energies": "Final energies are single points by PySCF, in the def2-TZVPD basis with density fitting, in SMD's continuum of water at 25 °C, with SMD18's radii for Br and I and at least 2 Å for each metal. Elements past Kr have def2's scalar-relativistic core potentials, and there is no other relativity, no spin–orbit coupling and no counterpoise correction. The second continuum is C-PCM, with 1.2 times the van der Waals radii (1.32 Å for H, and at least 2.4 Å for metals) and no surface tensions. The values in a vacuum are on the same structures. There most ions with two or more negative charges don't bind their last electrons, which only the basis holds in. CCSD(T) is a composite estimate of its basis limit in a vacuum, with ωB97M-V's solvation energy added: Hartree–Fock in quadruple zeta, MP2's correlation extrapolated from triple and quadruple zeta (both by PySCF), and Psi4's DLPNO-CCSD(T) less its local MP2 in triple zeta, with its normal cut-offs, but for a tight one on pairs and looser ones on triples. The bases are jun-cc-pV(n+d)Z for H, B to F and Al to Cl, cc-pwCVnZ for the d block, and aug-cc-pwCVnZ less its highest diffuse shell for the heavier p block, with core potentials from Cu on. The d block's outer cores and the heavier p block's d shells are correlated, and other cores are frozen. On 14 small reactions of ours, the local approximation was 0.014 eV (0.6% of their mean size) from canonical CCSD(T) on average, and at most 0.04 eV (3%), and bound every complex a little too weakly.", "charges_and_bond_orders": "Charges, Wiberg's bond orders (both in intrinsic atomic orbitals) and frontier levels are ωB97M-V's in SMD. Atoms are numbered by their lines in that point's own structure, and angles are in degrees.", "free_energies": "A free energy adds to each method's energy the zero-point and thermal terms of a rigid rotor and harmonic oscillator, with Grimme's free-rotor entropy for soft modes, at 1 mol/L. Each state is the lowest arrangement that was found for it, with no symmetry number or entropy of conformers, so values are for one bond. Changes of conformer and of hydrogen bonds, the moves of protons away from an intermediate's centre or within the reactants' and products' complexes, and a metal's uptake of water are all taken to be fast.", "barriers_and_rates": "The barrier is the largest rise in free energy along the path, from the separate reactants, their complex, or any intermediate that is reached before that rise's top. B3LYP-D4, with estimated thermal terms, judges which minima off the path are so reached. But where such a minimum seemed deep enough to raise the barrier, and its way in lay within about 30 kJ/mol of that top, ωB97M-V at 25 °C settles it for all methods. Every method's barrier is along the path that is lowest by ωB97M-V, which needn't be its own lowest. Rates are Eyring's, with no tunnelling or recrossing. The continuum is that of pure water at 25 °C at every temperature, which is a rough stand-in for a hot or concentrated bath, and its own entropy is counted in the energy. Bringing molecules together costs a gas's entropy here, so a barrier from the separate reactants probably grows too fast with temperature, by roughly 15 kJ/mol in 100 K, and these rates give no reliable activation energy."}, "known_errors": "These calculations missed their check against measurements, in every method. On 31 measured rates of molecules in water, ωB97M-V's barriers are 13 kJ/mol (17%) off on average, which is over a hundredfold in rate. It orders 49 of 53 clearly different pairs of molecules' rates rightly, but its differences are about as far off as the measured ones are large. Against 19 etch rates of Si, Ge and their compounds, each taken as one site's barrier, it's 27 kJ/mol (30%) off, and orders only 16 of 21 clear pairs rightly, so it doesn't predict selectivities. Its 22 activation energies are 30 kJ/mol (51%) too low on average. No molecule tested an oxidation, fluoride's attack on Si, or any bond of Si or Ge but Si–O, and nothing tested HfO₂, ZrO₂, a low-k film or any III–V compound but AlN. For Si–Si and Si–H bonds, ωB97M-V's barriers are 4 kJ/mol (5%) off on average against five etch rates of silicon, in baths with no oxidant. In our own tests, three new searches in place of the one, with an earlier and less thorough way of following them up, moved 102 barriers by 4 kJ/mol (6%) on average, 13 of them by over 10, and by at most 26. Converging and vibrating the structures again in a triple-zeta basis on every atom moved 21 smaller cases' barriers by 1.2 kJ/mol (1.4%) on average, and by at most 4. The forces leave out the grid's response. Adding it, on a finer grid, moved 34 structures' free energies by 0.3 kJ/mol on average (0.4% of a typical barrier), and by at most 3.", "separate_reactants": {"about": "The zero of every level is the cluster alone at 1 mol/L, and the etchant together with its waters at 1 mol/L, each in the continuum. That leaves out the coming together of Cl⁻, H₃O⁺ and HF from a dilute bath, whose free energy is +45 kJ/mol by ωB97M-V at 1 mol/L, from three waters round each.", "cluster": {"centre": "Si2", "centre's_charge": -0.0, "centre's_neighbours": [{"atoms": "Si2–Si4", "group": "SiH₃, which leaves", "length_ang": 2.346, "bond_order": 1.0, "charge": 0.41}, {"atoms": "Si2–Si1", "group": "SiH₃", "length_ang": 2.346, "bond_order": 1.0, "charge": 0.41, "angle_from_the_leaving_atom": 110}, {"atoms": "Si2–Si3", "group": "SiH₃", "length_ang": 2.346, "bond_order": 1.0, "charge": 0.41, "angle_from_the_leaving_atom": 110}, {"atoms": "Si2–H8", "group": "H", "length_ang": 1.491, "bond_order": 0.96, "charge": -0.09, "angle_from_the_leaving_atom": 109}], "highest_filled_eV": -9.767, "lowest_empty_eV": 1.078}, "etchant_with_its_waters": {"molecules": "Cl⁻ + HF + H₃O⁺ + 2 H₂O", "highest_filled_eV": -9.801, "imaginary_modes_counted_as_real_per_cm": ["38i"]}}, "mechanism": "direct: no adduct of the new group was found to lie on the path", "lowest_path_found": [{"point": "the reactants' complex", "molecules": "Si₄H₁₀ + HF + Cl⁻ + H₃O⁺ + 2 H₂O", "free_energy_at_25_C_kJ_per_mol": {"ωB97M-V": 27.9, "PBE0-D3(BJ)": 27.7, "r²SCAN-D4": 28.6, "LC-ωPBE-D3(BJ)": 26.3, "CCSD(T)": 31.4, "ωB97M-V in C-PCM": 35.7}, "energy_without_thermal_terms_by_ωB97M-V_kJ_per_mol": -23.0, "centre": "Si2", "centre's_charge": -0.0, "centre's_neighbours": [{"atoms": "Si2–Si4", "group": "SiH₃, which leaves", "length_ang": 2.347, "bond_order": 1.0, "charge": 0.4}, {"atoms": "Si2–Si1", "group": "SiH₃", "length_ang": 2.345, "bond_order": 1.0, "charge": 0.41, "angle_from_the_leaving_atom": 109}, {"atoms": "Si2–Si3", "group": "SiH₃", "length_ang": 2.346, "bond_order": 1.0, "charge": 0.41, "angle_from_the_leaving_atom": 109}, {"atoms": "Si2–H13", "group": "H", "length_ang": 1.484, "bond_order": 0.96, "charge": -0.09, "angle_from_the_leaving_atom": 110}], "imaginary_modes_counted_as_real_per_cm": ["16i"]}, {"point": "saddle 1", "what": "Between the two ends of its descents, Si2–F5 forms, Si2–Si4 breaks, H20 moves from F5 to O9 and H21 moves from Cl6 to Si4.", "unstable_mode_per_cm": "154i", "that_mode_mostly_changes": ["Si4–H21", "Si2–Si4", "Cl6–H21"], "free_energy_at_25_C_kJ_per_mol": {"ωB97M-V": 129.5, "PBE0-D3(BJ)": 133.8, "r²SCAN-D4": 131.5, "LC-ωPBE-D3(BJ)": 142.0, "CCSD(T)": 138.3, "ωB97M-V in C-PCM": 142.2}, "energy_without_thermal_terms_by_ωB97M-V_kJ_per_mol": 80.5, "centre": "Si2", "centre's_charge": 0.5, "centre's_neighbours": [{"atoms": "Si2–Si4", "group": "SiH₃, which leaves", "length_ang": 2.887, "bond_order": 0.43, "charge": 0.01}, {"atoms": "Si2–Si1", "group": "SiH₃", "length_ang": 2.35, "bond_order": 0.96, "charge": 0.39, "angle_from_the_leaving_atom": 81}, {"atoms": "Si2–Si3", "group": "SiH₃", "length_ang": 2.338, "bond_order": 0.98, "charge": 0.36, "angle_from_the_leaving_atom": 81}, {"atoms": "Si2–F5", "group": "F", "length_ang": 1.772, "bond_order": 0.39, "charge": -0.62, "hydrogen_bonds_accepted": 1, "angle_from_the_leaving_atom": 177}, {"atoms": "Si2–H13", "group": "H", "length_ang": 1.477, "bond_order": 0.92, "charge": -0.14, "angle_from_the_leaving_atom": 89}], "other_changing_bonds": [{"atoms": "Si4–H21", "length_ang": 2.1, "bond_order": 0.2}, {"atoms": "Cl6–H21", "length_ang": 1.402, "bond_order": 0.71}], "other_imaginary_modes_counted_as_real_per_cm": ["8i"]}, {"point": "the products' complex", "molecules": "Si₃H₇F + SiH₄ + Cl⁻ + H₃O⁺ + 2 H₂O", "free_energy_at_25_C_kJ_per_mol": {"ωB97M-V": -54.8, "PBE0-D3(BJ)": -23.0, "r²SCAN-D4": -31.9, "LC-ωPBE-D3(BJ)": -37.3, "CCSD(T)": -45.2, "ωB97M-V in C-PCM": -43.4}, "energy_without_thermal_terms_by_ωB97M-V_kJ_per_mol": -110.6, "centre": "Si2", "centre's_charge": 0.68, "centre's_neighbours": [{"atoms": "Si2–Si4", "group": "SiH₄, which leaves", "length_ang": 4.225, "bond_order": 0, "charge": 0.57}, {"atoms": "Si2–Si1", "group": "SiH₃", "length_ang": 2.348, "bond_order": 0.97, "charge": 0.36}, {"atoms": "Si2–Si3", "group": "SiH₃", "length_ang": 2.348, "bond_order": 0.97, "charge": 0.38}, {"atoms": "Si2–F5", "group": "F", "length_ang": 1.671, "bond_order": 0.54, "charge": -0.62, "hydrogen_bonds_accepted": 0}, {"atoms": "Si2–H13", "group": "H", "length_ang": 1.48, "bond_order": 0.92, "charge": -0.15}]}], "barrier": {"at_25_C_kJ_per_mol": {"ωB97M-V": 129.5, "PBE0-D3(BJ)": 133.8, "r²SCAN-D4": 131.5, "LC-ωPBE-D3(BJ)": 142.0, "CCSD(T)": 138.3, "ωB97M-V in C-PCM": 142.2}, "range_over_the_methods_kJ_per_mol": 12.7, "that_range_as_percent_of_ωB97M-V's_barrier": 10, "by_ωB97M-V_it_runs": "from the separate reactants to saddle 1", "its_parts_by_ωB97M-V_kJ_per_mol": {"energy_in_a_vacuum": 77.6, "the_continuum": 2.9, "zero_point_energy": -0.1, "thermal_enthalpy": 4.2, "minus_T_times_entropy": 45.0}, "the_same_rise_by_the_structures'_B3LYP-D4_kJ_per_mol": 148.3}, "rates": [{"celsius": 25, "barrier_by_ωB97M-V_kJ_per_mol": 129.5, "log10_of_the_rate_per_second_with_1_mol_per_L_of_etchant_with_its_parts_together": {"ωB97M-V": -9.9, "PBE0-D3(BJ)": -10.7, "r²SCAN-D4": -10.2, "LC-ωPBE-D3(BJ)": -12.1, "CCSD(T)": -11.4, "ωB97M-V in C-PCM": -12.1}}, {"celsius": 80, "barrier_by_ωB97M-V_kJ_per_mol": 138.0, "log10_of_the_rate_per_second_with_1_mol_per_L_of_etchant_with_its_parts_together": {"ωB97M-V": -7.5, "PBE0-D3(BJ)": -8.2, "r²SCAN-D4": -7.8, "LC-ωPBE-D3(BJ)": -9.4, "CCSD(T)": -8.8, "ωB97M-V in C-PCM": -9.4}}], "net_reaction": {"about": "That bond's reaction with the neutral reagent, between separate molecules in the continuum with no explicit water, each at 1 mol/L but for water, which is pure. Against eight measured equilibria, ωB97M-V's net reactions are 28 kJ/mol (109%) too favourable for the four in which HF replaces a borate's OH, and 6 (47%) off on average for the rest. Against the NBS tables (Wagman et al., J. Phys. Chem. Ref. Data 11, Suppl. 2, 1982), ωB97M-V in SMD hydrates a lone HF 14 kJ/mol (43%) too weakly, and a water 4 kJ/mol (16%) too strongly, which by itself makes the side with HF too high.", "smiles": "F + [SiH3][SiH]([SiH3])[SiH3] >> F[SiH]([SiH3])[SiH3] + [SiH4]", "free_energy_at_25_C_kJ_per_mol": {"ωB97M-V": -92.4, "PBE0-D3(BJ)": -68.5, "r²SCAN-D4": -85.0, "LC-ωPBE-D3(BJ)": -76.4, "CCSD(T)": -84.6, "ωB97M-V in C-PCM": -93.7}, "energy_without_thermal_terms_by_ωB97M-V_kJ_per_mol": -83.6}, "starts_in_the_search": 8741, "series": ["Si–SiH₃, with H or SiH₃ on the centre, in which what changes is the number of SiH₃ groups on the centre", "SiH–SiH₃, with SiH₃ or GeH₃ on the centre, in which what changes is the number of GeH₃ groups on the centre", "MH with three M′H₃ groups, one of which leaves, in which what changes is the elements M and M′", "SiH–SiH₃, with SiH₃ or OSiH₃ on the centre, in which what changes is the number of OSiH₃ groups on the centre", "SiH(SiH₃)₂–SiH₃ with each etchant"], "structures_ang": {"the separate cluster": ["Si -0.854 -2.035 -0.219", "Si -0.554 0.232 0.304", "Si -0.176 1.452 -1.663", "Si 1.281 0.477 1.745", "H 0.366 -2.557 -0.890", "H -1.093 -2.835 1.012", "H -2.010 -2.222 -1.136", "H -1.780 0.748 0.977", "H 1.048 0.942 -2.337", "H 0.017 2.896 -1.365", "H -1.322 1.314 -2.602", "H 1.491 1.907 2.096", "H 1.077 -0.292 3.001", "H 2.510 -0.028 1.078"], "the reactants' complex": ["Si -1.345 0.330 -2.530", "Si -1.322 0.034 -0.204", "Si -3.243 0.995 0.738", "Si -1.291 -2.261 0.287", "F 2.223 -1.723 0.937", "Cl 2.288 1.799 -1.735", "O 1.725 0.209 2.483", "O 2.097 2.306 1.261", "O 2.303 -1.189 -1.358", "H -1.282 1.767 -2.902", "H -0.215 -0.390 -3.172", "H -2.613 -0.233 -3.071", "H -0.124 0.687 0.380", "H -4.461 0.370 0.156", "H -3.274 0.790 2.212", "H -3.295 2.457 0.471", "H -0.272 -2.976 -0.525", "H -2.622 -2.848 -0.025", "H -1.005 -2.498 1.727", "H 2.239 -1.472 -0.129", "H 2.938 2.713 1.527", "H 1.903 -0.574 1.863", "H 0.784 0.173 2.733", "H 1.893 1.140 1.930", "H 2.168 2.146 0.276", "H 2.267 -0.193 -1.499", "H 1.538 -1.559 -1.830"], "saddle 1": ["Si 0.393 0.375 3.381", "Si -0.041 -0.054 1.112", "Si 0.421 1.596 -0.478", "Si -2.252 1.716 1.676", "F 1.375 -1.081 0.832", "Cl -3.224 -0.266 -0.928", "O 2.831 -0.560 -3.049", "O -0.869 -2.155 -2.390", "O 1.531 -2.155 -1.534", "H 1.342 -0.644 3.910", "H 1.024 1.711 3.542", "H -0.834 0.330 4.218", "H -1.011 -1.125 0.803", "H 1.798 1.485 -1.044", "H 0.306 2.941 0.145", "H -0.533 1.524 -1.616", "H -2.942 2.731 0.800", "H -3.358 1.209 2.562", "H -1.454 2.595 2.600", "H 1.534 -1.788 -0.605", "H -2.497 0.349 0.100", "H 2.810 0.339 -2.679", "H 3.774 -0.783 -3.117", "H -1.482 -1.583 -1.888", "H -1.266 -3.040 -2.357", "H 2.070 -1.510 -2.131", "H 0.551 -2.157 -1.862"], "the products' complex": ["Si 2.269 1.263 -0.751", "Si 0.560 -0.108 -1.595", "Si 1.238 -2.147 -2.543", "Si -1.517 3.096 0.214", "F -0.077 0.750 -2.879", "Cl 1.666 -1.694 0.734", "O 0.109 0.222 2.611", "O -1.269 -2.740 0.795", "O -2.134 -0.667 1.922", "H 3.588 0.583 -0.807", "H 2.366 2.499 -1.580", "H 1.996 1.685 0.647", "H -0.603 -0.220 -0.687", "H 0.950 -2.124 -4.008", "H 0.509 -3.305 -1.966", "H 2.698 -2.358 -2.382", "H -2.484 1.972 0.141", "H -0.586 3.022 -0.938", "H -0.745 2.999 1.476", "H -1.231 -0.211 2.220", "H 0.704 -0.326 2.037", "H -1.843 -1.558 1.444", "H 0.283 1.143 2.356", "H -2.251 4.385 0.178", "H -1.346 -3.530 1.354", "H -0.300 -2.539 0.751", "H -2.551 -0.094 1.253"]}, "run_times": ["search by a learned potential (OrbMol-v2) plus a model of solvation (27 atoms): 685 s on 32 vCPUs (AMD EPYC).", "convergence of saddles, with the descents to their ends, by B3LYP-D4 in C-PCM water, in PySCF (27 atoms): 856 s on 8 vCPUs (Intel Xeon).", "relaxation of the lowest candidates by B3LYP-D4 in C-PCM water, in PySCF, 2 runs (27 atoms): 456 to 504 s each on 8 vCPUs (Intel Xeon).", "vibrations by B3LYP-D4 in C-PCM water, in PySCF, 4 runs (14 to 27 atoms): 98 to 1,016 s each on 16 vCPUs (AMD EPYC, Intel Xeon).", "search by a learned potential (OrbMol-v2) plus a model of solvation, 3 runs (11 to 14 atoms): 21 to 255 s each on 16 vCPUs (AMD EPYC, Intel Xeon).", "relaxation of the lowest candidates by B3LYP-D4 in C-PCM water, in PySCF, 5 runs (2 to 14 atoms): 12 to 258 s each on 4 vCPUs (AMD EPYC).", "vibrations by B3LYP-D4 in C-PCM water, in PySCF, 4 runs (2 to 13 atoms): 7 to 182 s each on 4 vCPUs (AMD EPYC).", "search by a learned potential (OrbMol-v2) plus a model of solvation, 2 runs (2 to 5 atoms): 11 to 16 s each on 4 vCPUs (AMD EPYC).", "def2-TZVPD single points in PySCF, in four functionals in SMD water, and in ωB97M-V also in C-PCM and a vacuum, 8 runs (2 to 27 atoms): 11 to 717 s each on 4 vCPUs (AMD EPYC)."]}